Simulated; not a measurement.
{"material": "amorphous SiO₂/largely crystalline HfO₂ with an oxide layer of 75% Mo and 25% Gd", "family": "dipole layers between amorphous silica and largely crystalline hafnia", "design": {"dopant": "Mo", "codopant": "Gd", "share": 25}, "added_cations_1e14_per_cm2": {"Gd": 1.81, "Mo": 5.44}, "method": "Learned potentials made this structure. NEP89 quenched the two films, and PET-MAD relaxed them, and then, with every mass set to 25 u, melted the middle of the stack at 5000 K, held it at 3200 K for 4.5 ps, cooled it to 1400 K in 9 ps and then to 100 K, and relaxed it. r²SCAN in VASP at 420 eV (PAW, Γ point, dipole correction) then relaxed it for up to 12 steps, towards 0.12 eV/Å. Atoms tagged 0 stayed where the potentials put them, and those tagged 2 moved as one body. A threshold shift is the vacuum step of a blank, which is the same stack with a layer of HfO₂, less this stack's. The learned potential is poor for open 4f shells, so it melted Y in place of Gd, and only the DFT relaxation tells the two apart. There Gd is trivalent, with its 4f electrons held in the core, so their levels are left out of the gap. Our DFT code has no PAW file of Eu, Gd or Yb with 4f in the core, so VASP calculated these cells. The undoped ones are our DFT code's.", "check_against_measurements": "This method missed its check: for six elements, differences between mean shifts were 0.32 V off, where 0.25 was allowed and predicting no change gives 0.44. That supports a large change's direction, and not its size. The other quantities are unchecked. Measured with Gd alone, in other stacks: about −0.35 V from a cap of unknown dose, though +0.11 V without the gate's silicon overlayer (Caraveo-Frescas et al., Applied Physics Letters, 2012). No measured shift was compared for Mo.", "limits": "There is no silicon channel, gate metal or fixed charge, and the layer was put at the interface by hand. The potentials have no explicit long-range electrostatics. PET-MAD's energies favour large dipoles more than r²SCAN's do, so it probably exaggerates differences between layers. The slab's free faces can set its gap. The melt's height is fixed by an assumed volume for each oxide, which the added thickness mostly repeats.", "note": "This is one small glass. Its step scatters from glass to glass by 0.6 to 1.2 V, depending on the layer, so only the mean of many is a prediction. A state's shares are of its weight inside VASP's PAW spheres, and another division would give other shares.", "zero_of_the_shifts": "The blank only adds HfO₂ to HfO₂, which should shift nothing, yet its vacuum step lies 0.26 ± 0.05 V from that of the stack with no layer, for an unknown cause. So the zero of these shifts is unsure by about that much, and those from the blank were mostly more negative than the measured ones.", "threshold_shift_of_all_cells_V": {"mean": -0.372, "standard_error": 0.076, "cells": 127, "mean_from_the_stack_with_no_layer": -0.111}, "r2SCAN": {"vacuum_step_hafnia_less_silica_eV": -1.714, "slab_gap_eV": 2.46, "highest_filled_state_shares": {"O": 0.97, "Si": 0.01, "Hf": 0.0, "Mo": 0.01, "Gd": 0.01}, "lowest_empty_state_shares": {"O": 0.25, "Si": 0.0, "Hf": 0.04, "Mo": 0.69, "Gd": 0.02}, "threshold_shift_V": 0.088, "largest_force_left_eV_per_angstrom": 0.272, "dopants": {"Gd": {"effective_coordination_number": 5.31, "oxygen_bond_angstrom": 2.281, "share_of_its_oxygens_on_Si": 0.33, "share_of_its_oxygens_on_Hf": 0.25}, "Mo": {"effective_coordination_number": 3.87, "oxygen_bond_angstrom": 1.779, "share_of_its_oxygens_on_Si": 0.24, "share_of_its_oxygens_on_Hf": 0.32}}, "Si_O_Si_bridges": 43, "oxygens_on_one_Si": 10, "O_O_bonds": 0}, "structure_from_the_learned_potentials": {"cell_angstrom": [10.5, 10.5, 31.0], "elements": "O O O Si O Si Si Si O O O O O O Si O Si Si O O O O O O Si O Si O O Si Si Si O Si O O O Si Si O O O O O O O O Si O O O Si O Si O O O O O O Si O Si O Si O Si O Si O Si O O O O O O O Hf O O O O O O Hf Hf Hf O Hf O Hf O O Hf O O O O O O O O O O Hf O O Hf O O O O Hf O Hf Hf O O O O Hf O Hf O O Hf O O O Hf Hf O O Hf Hf Hf Hf O Hf Hf O O Hf O O O O O O Mo O Mo O O Gd O O Mo Mo Mo O O O O O O Mo O Gd O O O", "tags": "10100011111111100111100011000101010111110011101110101110000000100111000011211211212212221111122212121121122211221111222221211221111121222221222111111111111111111111111111111", "positions_angstrom": [[6.661, 8.009, 11.468], [4.009, 0.845, 6.079], [1.117, 0.249, 11.688], [4.506, 9.771, 6.194], [3.148, 3.468, 6.546], [2.521, 4.906, 7.143], [3.679, 5.129, 10.104], [9.249, 2.923, 9.564], [5.517, 0.45, 12.577], [9.161, 3.447, 14.98], [1.613, 2.713, 12.473], [9.69, 1.782, 12.777], [2.64, 6.08, 10.892], [0.189, 10.148, 16.764], [4.746, 10.226, 13.78], [4.399, 2.02, 8.439], [7.486, 9.611, 6.385], [4.248, 2.158, 10.048], [3.273, 10.016, 13.116], [3.397, 0.955, 10.725], [7.704, 0.122, 11.325], [7.993, 0.663, 6.244], [10.472, 0.589, 6.629], [8.596, 8.468, 5.971], [6.164, 0.539, 11.109], [7.65, 5.84, 10.741], [9.773, 7.464, 6.527], [3.448, 8.718, 5.483], [9.188, 4.302, 8.656], [2.69, 10.3, 11.611], [3.411, 1.947, 7.142], [7.353, 8.796, 14.6], [0.634, 7.739, 5.638], [0.546, 1.788, 11.757], [2.069, 1.305, 7.8], [2.927, 8.862, 10.87], [1.668, 7.644, 12.779], [7.952, 9.03, 11.644], [1.772, 7.147, 14.299], [8.172, 3.259, 10.697], [2.666, 6.396, 6.435], [0.243, 10.16, 9.024], [8.995, 8.653, 10.47], [3.602, 3.564, 10.487], [3.058, 7.747, 15.126], [9.349, 5.873, 6.454], [5.652, 9.961, 10.015], [2.038, 7.538, 11.218], [0.764, 7.696, 10.288], [8.902, 1.745, 8.522], [5.78, 2.008, 10.578], [9.834, 4.478, 7.168], [5.113, 5.63, 10.708], [8.21, 4.608, 11.636], [0.097, 2.406, 10.313], [1.863, 9.152, 7.323], [10.144, 7.732, 8.104], [6.03, 9.548, 5.613], [9.42, 3.087, 6.363], [0.948, 4.583, 7.317], [9.185, 1.55, 6.922], [3.348, 5.159, 8.5], [6.285, 6.726, 10.512], [7.209, 9.273, 7.948], [2.166, 7.961, 6.209], [4.43, 0.636, 15.099], [10.268, 8.628, 9.462], [9.602, 4.621, 12.444], [1.078, 0.036, 7.684], [4.611, 9.432, 7.792], [5.838, 8.989, 8.746], [5.655, 7.423, 9.135], [9.474, 7.742, 17.89], [2.961, 0.852, 17.764], [1.539, 4.374, 25.465], [8.492, 2.613, 19.806], [8.439, 6.085, 19.785], [3.978, 0.865, 25.515], [9.764, 0.939, 20.159], [8.21, 4.378, 21.596], [1.574, 2.627, 23.508], [5.74, 6.133, 19.855], [1.538, 0.874, 25.461], [6.791, 7.868, 25.466], [0.38, 7.796, 21.797], [5.416, 4.368, 23.992], [0.168, 4.37, 23.989], [8.084, 6.117, 25.089], [2.983, 4.319, 21.677], [7.05, 2.613, 21.396], [8.37, 0.025, 18.79], [1.84, 6.061, 21.408], [5.689, 7.835, 21.857], [3.981, 4.367, 25.516], [5.416, 0.866, 23.993], [9.229, 0.87, 25.517], [5.721, 1.029, 21.819], [1.576, 9.618, 23.507], [8.133, 8.156, 21.131], [9.232, 4.369, 25.515], [6.132, 3.128, 19.551], [4.321, 7.893, 18.074], [9.547, 2.622, 23.699], [3.162, 5.481, 17.141], [2.916, 7.846, 21.663], [8.082, 9.616, 25.091], [9.552, 9.622, 23.702], [4.299, 2.616, 23.702], [6.822, 9.719, 21.457], [3.239, 6.04, 19.903], [6.826, 6.119, 23.506], [9.55, 6.119, 23.696], [0.47, 6.037, 19.875], [4.429, 4.413, 20.197], [3.494, 2.632, 19.85], [9.702, 4.383, 20.183], [8.081, 2.619, 25.092], [4.301, 9.616, 23.699], [6.827, 9.613, 23.508], [6.79, 4.371, 25.462], [1.54, 7.867, 25.459], [4.008, 0.596, 19.537], [1.577, 6.115, 23.503], [9.763, 7.699, 20.011], [7.217, 1.666, 14.275], [4.301, 6.116, 23.699], [0.165, 0.872, 23.992], [5.481, 6.506, 16.094], [2.908, 0.752, 21.354], [5.674, 4.332, 21.823], [1.724, 9.541, 21.356], [1.942, 2.568, 21.368], [9.232, 7.867, 25.512], [8.22, 0.757, 21.443], [0.168, 7.868, 23.987], [5.419, 7.866, 23.992], [2.832, 6.116, 25.088], [2.831, 2.618, 25.09], [3.981, 7.866, 25.516], [7.072, 6.184, 21.332], [2.832, 9.615, 25.09], [6.824, 2.617, 23.509], [6.788, 0.867, 25.462], [4.325, 7.821, 20.145], [5.601, 0.535, 17.896], [0.444, 4.362, 21.841], [7.643, 10.012, 15.752], [2.94, 9.401, 19.707], [8.251, 8.98, 13.241], [0.433, 0.859, 21.85], [7.503, 3.302, 18.108], [0.501, 2.602, 19.909], [0.293, 8.456, 16.781], [6.521, 4.495, 17.31], [4.362, 3.002, 16.666], [0.749, 3.863, 13.977], [1.793, 5.577, 14.411], [5.453, 9.641, 20.03], [3.882, 6.927, 16.639], [3.383, 1.711, 16.225], [7.136, 10.255, 17.513], [1.972, 2.383, 15.435], [9.018, 4.296, 18.038], [7.834, 7.478, 15.351], [0.166, 9.6, 19.919], [0.437, 7.788, 15.066], [1.754, 8.009, 17.536], [8.314, 2.747, 13.621], [7.676, 1.922, 17.091], [7.479, 6.537, 17.201], [5.742, 9.015, 14.271], [7.187, 4.035, 12.847], [6.829, 8.574, 17.845]]}, "structure_after_r2SCAN": {"cell_angstrom": [10.5, 10.5, 31.0], "elements": "O O O Si O Si Si Si O O O O O O Si O Si Si O O O O O O Si O Si O O Si Si Si O Si O O O Si Si O O O O O O O O Si O O O Si O Si O O O O O O Si O Si O Si O Si O Si O Si O O O O O O O Hf O O O O O O Hf Hf Hf O Hf O Hf O O Hf O O O O O O O O O O Hf O O Hf O O O O Hf O Hf Hf O O O O Hf O Hf O O Hf O O O Hf Hf O O Hf Hf Hf Hf O Hf Hf O O Hf O O O O O O Mo O Mo O O Gd O O Mo Mo Mo O O O O O O Mo O Gd O O O", "tags": "10100011111111100111100011000101010111110011101110101110000000100111000011211211212212221111122212121121122211221111222221211221111121222221222111111111111111111111111111111", "positions_angstrom": [[6.686, 8.022, 11.465], [4.009, 0.845, 6.079], [1.151, 0.363, 11.746], [4.506, 9.771, 6.194], [3.148, 3.468, 6.546], [2.521, 4.906, 7.143], [3.692, 5.15, 10.102], [9.254, 2.926, 9.561], [5.577, 0.486, 12.542], [9.116, 3.513, 14.991], [1.594, 2.886, 12.496], [9.702, 1.86, 12.797], [2.696, 6.128, 10.914], [0.066, 10.76, 16.912], [4.776, 10.386, 13.789], [4.399, 2.02, 8.439], [7.486, 9.611, 6.385], [4.266, 2.187, 10.041], [3.314, 10.101, 13.136], [3.427, 0.997, 10.743], [7.735, 0.141, 11.232], [7.993, 0.663, 6.244], [10.472, 0.589, 6.629], [8.596, 8.468, 5.971], [6.19, 0.56, 11.06], [7.656, 5.853, 10.704], [9.773, 7.464, 6.527], [3.448, 8.718, 5.483], [9.188, 4.302, 8.656], [2.704, 10.367, 11.639], [3.411, 1.947, 7.142], [7.369, 8.938, 14.62], [0.634, 7.739, 5.638], [0.567, 1.903, 11.797], [2.069, 1.305, 7.8], [2.931, 8.922, 10.91], [1.597, 7.674, 12.742], [7.969, 9.063, 11.627], [1.55, 7.457, 14.327], [8.164, 3.258, 10.691], [2.666, 6.396, 6.435], [0.243, 10.16, 9.024], [9.046, 8.625, 10.508], [3.617, 3.587, 10.488], [2.999, 7.829, 15.025], [9.349, 5.873, 6.454], [5.642, 9.959, 10.011], [2.06, 7.578, 11.208], [0.832, 7.705, 10.22], [8.902, 1.745, 8.522], [5.809, 2.031, 10.536], [9.834, 4.478, 7.168], [5.137, 5.631, 10.694], [8.18, 4.62, 11.609], [0.103, 2.449, 10.325], [1.863, 9.152, 7.323], [10.144, 7.732, 8.104], [6.03, 9.548, 5.613], [9.42, 3.087, 6.363], [0.948, 4.583, 7.317], [9.185, 1.55, 6.922], [3.348, 5.159, 8.5], [6.295, 6.739, 10.507], [7.209, 9.273, 7.948], [2.166, 7.961, 6.209], [4.427, 0.91, 15.012], [10.283, 8.627, 9.457], [9.557, 4.661, 12.43], [1.078, 0.036, 7.684], [4.611, 9.432, 7.792], [5.838, 8.989, 8.746], [5.655, 7.423, 9.135], [9.452, 8.199, 17.743], [3.052, 1.213, 17.735], [1.576, 4.745, 25.197], [8.536, 2.922, 19.649], [8.474, 6.477, 19.562], [4.015, 1.236, 25.247], [9.775, 1.287, 20.006], [8.236, 4.759, 21.343], [1.611, 2.998, 23.24], [5.804, 6.45, 19.547], [1.575, 1.245, 25.194], [6.828, 8.24, 25.198], [0.428, 8.165, 21.569], [5.452, 4.739, 23.724], [0.204, 4.742, 23.722], [8.121, 6.488, 24.822], [3.004, 4.704, 21.437], [7.094, 2.99, 21.161], [8.132, 0.096, 19.118], [1.861, 6.442, 21.171], [5.727, 8.161, 21.597], [4.018, 4.738, 25.248], [5.452, 1.237, 23.725], [9.265, 1.241, 25.25], [5.74, 1.42, 21.452], [1.613, 9.99, 23.24], [8.192, 8.449, 21.027], [9.268, 4.74, 25.247], [6.193, 3.5, 19.238], [4.241, 8.238, 17.894], [9.584, 2.993, 23.432], [3.091, 5.74, 17.195], [2.94, 8.22, 21.457], [8.119, 9.988, 24.823], [9.589, 9.993, 23.434], [4.336, 2.988, 23.434], [6.998, 10.108, 21.144], [3.29, 6.437, 19.738], [6.862, 6.491, 23.238], [9.587, 6.49, 23.428], [0.48, 6.415, 19.656], [4.441, 4.792, 19.961], [3.552, 3.008, 19.678], [9.719, 4.74, 19.946], [8.118, 2.99, 24.824], [4.337, 9.987, 23.432], [6.864, 9.984, 23.241], [6.827, 4.742, 25.194], [1.577, 8.239, 25.191], [4.119, 0.98, 19.503], [1.613, 6.487, 23.235], [9.777, 8.072, 19.82], [7.217, 1.689, 14.271], [4.338, 6.488, 23.431], [0.201, 1.244, 23.724], [5.45, 6.613, 16.131], [2.924, 1.142, 21.188], [5.703, 4.695, 21.558], [1.757, 9.912, 21.131], [1.964, 2.964, 21.125], [9.269, 8.238, 25.244], [8.298, 1.199, 21.41], [0.204, 8.239, 23.719], [5.456, 8.237, 23.724], [2.868, 6.487, 24.82], [2.867, 2.99, 24.823], [4.017, 8.237, 25.248], [7.09, 6.548, 21.08], [2.869, 9.986, 24.822], [6.861, 2.988, 23.241], [6.824, 1.239, 25.194], [4.35, 8.206, 19.956], [5.652, 0.784, 17.67], [0.478, 4.727, 21.595], [7.782, 10.109, 15.79], [3.028, 9.8, 19.564], [8.214, 9.114, 13.234], [0.474, 1.236, 21.621], [7.547, 3.446, 17.844], [0.516, 2.958, 19.692], [0.228, 9.068, 16.693], [6.749, 4.418, 16.668], [4.385, 3.346, 16.539], [0.66, 4.058, 14.027], [1.184, 5.977, 14.716], [5.518, 9.971, 19.84], [3.845, 7.127, 16.562], [3.431, 2.006, 16.163], [7.154, 10.393, 17.522], [1.967, 2.62, 15.426], [8.953, 4.64, 17.902], [7.83, 7.584, 15.31], [0.193, 9.966, 19.74], [0.444, 8.558, 14.923], [1.699, 8.576, 17.392], [8.296, 2.801, 13.614], [7.995, 1.894, 17.162], [7.512, 6.632, 17.173], [5.747, 9.202, 14.39], [7.15, 4.065, 12.82], [6.76, 8.722, 17.769]]}, "run_times": ["melt and quench of 2 cells with the learned potential PET-MAD, 64 runs (173 atoms): 2,677 to 6,083 s each on 4 vCPUs (AMD EPYC, Intel Xeon).", "r²SCAN relaxation in VASP, 128 runs (173 atoms): 1,698 to 10,120 s each on 16 vCPUs (AMD EPYC, Intel Xeon).", "HSE06 single point in VASP, 4 runs (173 atoms): 1,449 to 2,208 s each on 16 vCPUs (AMD EPYC, Intel Xeon)."]}